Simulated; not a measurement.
{"formula": "AgZrF5", "space_group": "Immm", "property": "lattice thermal conductivity", "of": {"temperature_K": 300}, "method": {"name": "harmonic phonons by finite displacements in r²SCAN", "program": "Our DFT code for the forces and phonopy 4.13 for the interpolation, with our own scripts for the force constants and sums", "known_error": "In our tests of r²SCAN, 11 of 136 crystals with a measured structure had an imaginary mode, and in 7 crystals whose lowest mode was at 20i to 73i cm⁻¹, VASP's lay within 9 cm⁻¹ of it."}, "notes": ["The remaining notes are on the crystal's structure and ground state.", "r²SCAN puts Cu's and Ag's filled d levels too high, so such a compound's gap is typically 1 to 2 eV too narrow, and can close."], "caution": "Some of these results are doubtful; see the notes after them.", "structure": {"cell": {"a": 4.164, "b": 6.968, "c": 8.608}, "sites": [["Ag", "2a", 0, 0, 0], ["Zr", "2c", 0.5, 0.5, 0], ["F", "2d", 0.5, 0, 0.5], ["F", "4h", 0, 0.2859, 0.5], ["F", "4i", 0, 0, 0.2701]], "relaxed_in": "r²SCAN", "starting_structure": "a calculated one from the Alexandria database"}, "values": {"conductivity_W_per_m_K": null}, "ground_state": {"method": "r²SCAN", "program": "our DFT code", "energy_above_hull_meV_per_atom": 90, "magnetic_order": "none"}, "notes_on_the_results": {"notes": ["No conductivity was calculated, since the Boltzmann equation needs every phonon to be real.", "There are imaginary modes at 5 of the 12 wavevectors that were calculated. The lowest calculated mode is 18i cm⁻¹ at Γ. It has 100% of its kinetic energy on F. F moves furthest. So the crystal would probably distort at 0 K, unless zero-point motion prevents it. Heat can make such a structure stable, which harmonic phonons can't show.", "The remaining notes are on the crystal's structure and ground state.", "The crystal's relaxation began in space group C2/c with 14 atoms in the primitive cell, and ended within 0.03 Å of the higher symmetry of space group Immm."]}, "run_times": {"this_property": ["Our DFT code, r²SCAN single point, 11 runs (7 atoms, 192 k-points): 14 to 24 s each on 4 vCPUs (AMD EPYC), summing to 3.5 min.", "Our DFT code, r²SCAN single point, 69 runs: from 9 s (14 atoms, 96 k-points) to 25 s (28 atoms, 48 k-points) on 16 vCPUs (AMD EPYC), summing to 20 min.", "Our DFT code, r²SCAN DFPT permittivity and Born charges with their ground state (7 atoms, 80 k-points, further k-points of its own for the field's response): 27 s on 4 vCPUs (AMD EPYC).", "phonopy, phonon spectrum and thermal properties from given force constants (7 atoms): 3 s on 4 vCPUs (AMD EPYC).", "phonopy, phonon density of states from given force constants (7 atoms): 2 s on 4 vCPUs (AMD EPYC).", "Together these used 5.7 vCPU-hours."]}}